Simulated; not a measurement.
{"formula": "BaSeF", "space_group": "C2/m", "property": "Bader charges", "method": {"name": "r²SCAN+rVV10, with Bader's analysis of the density", "program": "our DFT code", "known_error": "In our tests on over 100 crystals, our DFT code's and VASP's mean charges of an element differed by 0.01 e in the median, and by about 0.3 e at most, in perchlorates, where our DFT code's match a calculation with all the electrons."}, "notes": ["A Bader charge is not an oxidation state: in a salt it's usually smaller, and in an alloy it also counts how the atoms share the space.", "Our own script averages the atoms' charges, and gives any maximum of the density on a bond between two like atoms of a non-metal or metalloid to those atoms.", "The remaining notes are on the crystal's structure and ground state.", "The gap in r²SCAN+rVV10 is typically 20 to 30% too narrow, by our tests."], "structure": {"cell": {"a": 6.273, "b": 6.371, "c": 7.453, "beta": 103.78}, "sites": [["Ba", "4i", 0.2073, 0, 0.8008], ["Se", "4i", 0.348, 0, 0.3702], ["F", "4g", 0, 0.238, 0]], "relaxed_in": "r²SCAN+rVV10", "starting_structure": "a calculated one, made by putting other elements into a structure from the Materials Project or the Crystallography Open Database and relaxing it with the learned potential PET-OMat"}, "values": {"mean_charges_e": {"Ba": 1.59, "Se": -0.73, "F": -0.86}, "mean_basin_volumes_Å3": {"Ba": 24.8, "Se": 33.1, "F": 14.4}}, "ground_state": {"method": "r²SCAN+rVV10", "program": "our DFT code", "energy_above_hull_meV_per_atom": 0, "magnetic_order": "none"}, "run_times": {"this_property": ["Our DFT code, r²SCAN+rVV10 single point with Bader charges (6 atoms, 300 k-points): 17 s on 4 vCPUs (Intel Xeon)."]}}